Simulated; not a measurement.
{"formula": "Na2(SH)I", "space_group": "P2_1/m", "property": "refractive index and optical absorption", "method": {"name": "r²SCAN by independent particles, moved to HSE06's gap, without excitons, local fields, phonons or spin–orbit coupling", "program": "dft", "known_error": "In our tests on 54 crystals with direct gaps over 1.2 eV, it missed the refractive index measured below the gap by 3% on average, while Abbe numbers were about a quarter too high, and absorption near the edge was often only half the measured."}, "notes": ["If p, d or f levels of I form a band edge, spin–orbit coupling mixes them, which can shrink the spread between polarisations.", "The remaining notes are on the crystal's structure and ground state.", "The gap in r²SCAN is typically 20 to 30% too narrow, by our tests.", "With spin–orbit coupling a gap in r²SCAN is usually too narrow, so it needn't be nearer the real one than the gap without."], "caution": "Some of these results are doubtful; see the notes after them.", "structure": {"cell": {"a": 7.153, "b": 4.505, "c": 7.831, "beta": 111.41}, "sites": [["Na", "2e", 0.2011, 0.25, 0.474], ["Na", "2e", 0.7946, 0.25, 0.0051], ["H", "2e", 0.2038, 0.25, 0.8156], ["S", "2e", 0.0016, 0.25, 0.7506], ["I", "2e", 0.5028, 0.25, 0.2516]], "relaxed_in": "r²SCAN", "starting_structure": "a calculated one from the Alexandria database"}, "values": {"refractive_index_at_long_wavelengths": 1.83, "electronic_permittivity": 3.33, "refractive_index_at_589_nm": 1.87, "birefringence_at_long_wavelengths": 0.01, "birefringence_at_589_nm": 0.005, "abbe_number": 25, "onset_of_direct_absorption_at_1_per_μm_eV": 4.56, "onset_above_band_gap_eV": 0.03, "onset_of_direct_absorption_at_10_per_μm_eV": 5.48, "direct_absorption_at_589_nm_per_μm": 0, "efficiency_of_an_ideal_solar_cell_0.5_μm_thick_by_direct_absorption_percent": 0.0}, "ground_state": {"method": "r²SCAN", "program": "dft", "energy_above_hull_meV_per_atom": 0, "magnetic_order": "none"}, "notes_on_the_results": {"notes": ["Every transition is moved up by 0.32 eV, which makes the least direct gap 4.53 eV, as in HSE06. That is also its band gap.", "The transition across r²SCAN's least direct gap, at Γ, is allowed: its Kane energy 2|p|²/m is 6.79 eV, as a mean over polarisations. That is summed over the 2 transitions within about 0.03 eV of the lowest.", "Some polarisation reaches 1 per μm at 4.55 eV, and at 5.40 eV all of them do, a spread of 0.86 eV. The first polarisation lies along b and the last perpendicular to the bc plane, 90° apart.", "Up to 12 eV, the mean ε₂, smoothed by 0.1 eV, has peaks of 7.0 at 7.1 eV and 5.3 at 8.9 eV.", "Spin–orbit coupling, which is left out, narrows the least direct gap by 0.30 eV, and may move the onsets by as much.", "The onsets share the error of HSE06's gap. In our tests on crystals other than halides to which it gave 4 to 6 eV, HSE06 missed 14 measured band gaps by 0.4 eV on average, nearly always too narrow, and 28 edges of absorption by as much, either way."]}, "run_times": {"this_property": ["HSE06 single point with band energies (10 atoms, 24 k-points, bands at 4 k-points): 33 s on 16 vCPUs (Intel Xeon).", "r²SCAN single point with independent-particle optics (10 atoms, 72 k-points, 36-point k-mesh for the optics, 86 bands, k·p interpolation between the k-points): 1.9 min on 4 vCPUs (Intel Xeon).", "r²SCAN single point with independent-particle optics (10 atoms, 72 k-points, 1 k-point for the optics, 23 empty bands): 30 s on 4 vCPUs (Intel Xeon).", "Together these used 19 vCPU-minutes."]}}